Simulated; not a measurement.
{"formula": "MnZrSnO6", "space_group": "P4_2nm", "property": "Bader charges", "method": {"name": "r²SCAN+U (U = 1.7 eV on Mn), with Bader's analysis of the density", "program": "our DFT code", "known_error": "In our tests on over 100 crystals, our DFT code's and VASP's mean charges of an element differed by 0.01 e in the median, and by about 0.3 e at most, in perchlorates, where our DFT code's match a calculation with all the electrons."}, "notes": ["A Bader charge is not an oxidation state: in a salt it's usually smaller, and in an alloy it also counts how the atoms share the space.", "Our own script averages the atoms' charges, and gives any maximum of the density on a bond between two like atoms of a non-metal or metalloid to those atoms.", "The values leave out spin–orbit coupling.", "The remaining notes are on the crystal's structure and ground state.", "In our tests on oxides, the gap in r²SCAN with a U missed measured ones by 0.5 eV on average, and was about as often too wide as too narrow.", "r²SCAN+U can choose the wrong magnetic order, or give one to a crystal that really has none."], "structure": {"cell": {"a": 4.69, "c": 9.326}, "sites": [["Mn", "2a", 0, 0, 0], ["Zr", "2a", 0, 0, 0.3327], ["Sn", "2a", 0, 0, 0.6655], ["O", "4c", 0.1855, 0.1855, 0.8429], ["O", "4c", 0.1898, 0.1898, 0.155], ["O", "4c", 0.2102, 0.2102, 0.5006]], "relaxed_in": "r²SCAN+U (U = 1.7 eV on Mn)", "starting_structure": "a calculated one from the Alexandria database"}, "values": {"mean_charges_e": {"Mn": 2.08, "Zr": 2.72, "Sn": 2.6, "O": -1.23}, "mean_basin_volumes_Å3": {"Mn": 6.8, "Zr": 10.0, "Sn": 9.9, "O": 12.6}}, "ground_state": {"method": "r²SCAN+U", "program": "our DFT code", "energy_above_hull_meV_per_atom": 84, "magnetic_order": "antiferromagnetic"}, "run_times": {"this_property": ["Our DFT code, r²SCAN+U single point with Bader charges (36 atoms, 100 k-points, spin-polarised): 56 s on 16 vCPUs (AMD EPYC)."]}}